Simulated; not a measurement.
{"formula": "FePdPt", "space_group": "C2/c", "property": "Bader charges", "method": {"name": "r²SCAN, with Bader's analysis of the density", "program": "our DFT code", "known_error": "In our tests on over 100 crystals, our DFT code's and VASP's mean charges of an element differed by 0.01 e in the median, and by about 0.3 e at most, in perchlorates, where our DFT code's match a calculation with all the electrons."}, "notes": ["A Bader charge is not an oxidation state: in a salt it's usually smaller, and in an alloy it also counts how the atoms share the space.", "Our own script averages the atoms' charges, and gives any maximum of the density on a bond between two like atoms of a non-metal or metalloid to those atoms.", "Electrons between the atoms, as in an electride, count as an atom's unless the density has a maximum there.", "The values leave out spin–orbit coupling.", "The remaining notes are on the crystal's structure and ground state.", "r²SCAN puts the magnetic metals Cr, Fe and Co too low in energy beside many of their compounds, so one that has been made can seem unstable, most of all where that element is among its competing phases.", "r²SCAN can give a metal moments that are too large, or that the real one lacks, and can choose the wrong order."], "structure": {"cell": {"a": 4.752, "b": 8.11, "c": 4.797, "beta": 111.61}, "sites": [["Fe", "4e", 0, 0.0948, 0.25], ["Pd", "4e", 0, 0.7614, 0.25], ["Pt", "4e", 0, 0.4233, 0.25]], "relaxed_in": "r²SCAN", "starting_structure": "a calculated one from the Alexandria database"}, "values": {"mean_charges_e": {"Fe": 0.83, "Pd": -0.24, "Pt": -0.59}, "mean_basin_volumes_Å3": {"Fe": 10.4, "Pd": 15.0, "Pt": 17.6}}, "ground_state": {"method": "r²SCAN", "program": "our DFT code", "energy_above_hull_meV_per_atom": 31, "magnetic_order": "ferromagnetic"}, "run_times": {"this_property": ["Our DFT code, r²SCAN single point with Bader charges (6 atoms, 972 k-points, spin-polarised): 44 s on 16 vCPUs (AMD EPYC)."]}}